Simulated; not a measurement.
{"material": "amorphous B₂Ca₂O₅ on GaN", "family": "amorphous insulators on GaN and silicon carbide", "design": {"channel": "GaN", "host": "Ca", "guest": "B", "share": 0.5, "nitrogen": 0}, "what": "one periodic stack of amorphous B₂Ca₂O₅ and GaN(0001), with two interfaces", "formula": "Ca28Ga120B28H18N120O79", "method": "Quenched from the melt with the learned potential PET-MAD, and partly relaxed in r²SCAN with the channel's inner planes held. The barriers use this stack's line-up, HSE06 edges for the channel, and dielectric-dependent PBE0 edges for the vibrating glass. The channel is two mirrored halves, whose backs are capped with hydrogen and face each other across a gap.", "check_against_measurements": {"summary": "Barriers for holes were compared with 18 photoemission values from three groups, mostly of simple oxides on GaN. A change of insulator within one group's values was 0.63 eV off, against 1.03 eV for predicting no change, but among the metal oxides alone it was hardly better than predicting no change. Barriers for electrons failed the same check (1.6 eV off, no better than no change), and oxynitrides, the interface's own dipole and the other properties are unchecked.", "properties": {"barrier for holes": {"bar": "missed, with an error in a change of 0.63 eV, where 0.5 was allowed and predicting no change gives 1.03", "least_change_taken_as_resolved": "0.65 eV"}}, "failed": {"barrier for electrons": "an error in a change of 1.63 eV, against a bar of 0.50 and 1.60 for predicting no change"}}, "known_limit": "Against 12 measured cases on GaN and SiC, ten of this method's conduction edges were within about 0.8 eV, as often high as low. MgO's was about 3 eV too low, and that of an oxide of Al and Ti 1.5 eV too high. So a change in the barrier for electrons between insulators was no better than predicting none.", "caveats": ["By our own rule, a cell is partly crystallised if its cations' strongest Bragg peak is over half a perfect crystal's. Glassy ones have 0.15 to 0.4 of it, and some lie between.", "The hybrid's gaps of these glasses can miss those of real films by about 2 eV either way. Silica's is 9.9 eV against a measured 8.9 (Afanas'ev and Stesmans, 2000), and MgO's barriers on GaN are 2.3 eV for holes and 0.1 for electrons, against a measured 1.2 and 2.8 (Supardan and colleagues, 2019)."], "quench_ps": 13.8, "partly_crystallised": false, "strongest_bragg_peak_of_the_cations": 0.185, "barriers_ev": {"electrons": 3.388, "holes": 0.705}, "r2scan_gap_at_one_k_point_ev": 1.179, "largest_force_left_ev_angstrom": 0.108, "structure_from_learned_potential": {"lattice_angstrom": [[9.567, 5.524, 0.0], [-9.567, 5.524, 0.0], [0.0, 0.0, 51.168]], "sites_fractional": [["Ga", 0.0006, 0.5011, 0.5511], ["Ga", 0.1672, 0.8316, 0.5427], ["Ga", 0.0027, 0.0051, 0.5506], ["Ga", 0.1696, 0.3392, 0.5518], ["Ga", 0.3421, 0.6763, 0.5509], ["Ga", 0.3316, 0.169, 0.5481], ["Ga", 0.5027, 0.4987, 0.5473], ["Ga", 0.6674, 0.8291, 0.5496], ["Ga", 0.5002, 0.9966, 0.5471], ["Ga", 0.665, 0.331, 0.5475], ["Ga", 0.8321, 0.664, 0.5426], ["Ga", 0.8324, 0.1652, 0.5493], ["N", 0.1717, 0.6672, 0.5365], ["N", 0.3321, 0.0017, 0.536], ["N", 0.1677, 0.1714, 0.5365], ["N", 0.3373, 0.5066, 0.5376], ["N", 0.504, 0.8335, 0.5351], ["N", 0.499, 0.3311, 0.5343], ["N", 0.6668, 0.663, 0.5345], ["N", 0.8345, 0.9984, 0.5363], ["N", 0.6651, 0.1657, 0.5356], ["N", 0.8322, 0.4974, 0.5357], ["N", 0.0002, 0.8335, 0.5363], ["N", 0.0014, 0.3346, 0.5369], ["Ga", 0.1676, 0.6643, 0.4976], ["Ga", 0.335, 0.0023, 0.497], ["Ga", 0.1666, 0.1683, 0.4984], ["Ga", 0.3329, 0.5005, 0.4987], ["Ga", 0.5004, 0.8324, 0.4976], ["Ga", 0.5, 0.3332, 0.497], ["Ga", 0.665, 0.6665, 0.4966], ["Ga", 0.8331, 0.9999, 0.4984], ["Ga", 0.6673, 0.1665, 0.4976], ["Ga", 0.8335, 0.498, 0.4971], ["Ga", 0.9999, 0.8352, 0.4966], ["Ga", 0.0005, 0.3329, 0.4988], ["N", 0.0, 0.5, 0.4851], ["N", 0.1667, 0.8333, 0.4851], ["N", 0.0, 0.0, 0.4851], ["N", 0.1667, 0.3333, 0.4851], ["N", 0.3333, 0.6667, 0.4851], ["N", 0.3333, 0.1667, 0.4851], ["N", 0.5, 0.5, 0.4851], ["N", 0.6667, 0.8333, 0.4851], ["N", 0.5, 0.0, 0.4851], ["N", 0.6667, 0.3333, 0.4851], ["N", 0.8333, 0.6667, 0.4851], ["N", 0.8333, 0.1667, 0.4851], ["Ga", 0.0, 0.5, 0.4468], ["Ga", 0.1667, 0.8333, 0.4468], ["Ga", 0.0, 0.0, 0.4468], ["Ga", 0.1667, 0.3333, 0.4468], ["Ga", 0.3333, 0.6667, 0.4468], ["Ga", 0.3333, 0.1667, 0.4468], ["Ga", 0.5, 0.5, 0.4468], ["Ga", 0.6667, 0.8333, 0.4468], ["Ga", 0.5, 0.0, 0.4468], ["Ga", 0.6667, 0.3333, 0.4468], ["Ga", 0.8333, 0.6667, 0.4468], ["Ga", 0.8333, 0.1667, 0.4468], ["N", 0.1667, 0.6667, 0.4343], ["N", 0.3333, 1.0, 0.4343], ["N", 0.1667, 0.1667, 0.4343], ["N", 0.3333, 0.5, 0.4343], ["N", 0.5, 0.8333, 0.4343], ["N", 0.5, 0.3333, 0.4343], ["N", 0.6667, 0.6667, 0.4343], ["N", 0.8333, 1.0, 0.4343], ["N", 0.6667, 0.1667, 0.4343], ["N", 0.8333, 0.5, 0.4343], ["N", 0.0, 0.8333, 0.4343], ["N", 1.0, 0.3333, 0.4343], ["Ga", 0.1667, 0.6667, 0.3961], ["Ga", 0.3333, 1.0, 0.3961], ["Ga", 0.1667, 0.1667, 0.3961], ["Ga", 0.3333, 0.5, 0.3961], ["Ga", 0.5, 0.8333, 0.3961], ["Ga", 0.5, 0.3333, 0.3961], ["Ga", 0.6667, 0.6667, 0.3961], ["Ga", 0.8333, 1.0, 0.3961], ["Ga", 0.6667, 0.1667, 0.3961], ["Ga", 0.8333, 0.5, 0.3961], ["Ga", 0.0, 0.8333, 0.3961], ["Ga", 1.0, 0.3333, 0.3961], ["N", 0.0, 0.5, 0.3836], ["N", 0.1667, 0.8333, 0.3836], ["N", 0.0, 0.0, 0.3836], ["N", 0.1667, 0.3333, 0.3836], ["N", 0.3333, 0.6667, 0.3836], ["N", 0.3333, 0.1667, 0.3836], ["N", 0.5, 0.5, 0.3836], ["N", 0.6667, 0.8333, 0.3836], ["N", 0.5, 0.0, 0.3836], ["N", 0.6667, 0.3333, 0.3836], ["N", 0.8333, 0.6667, 0.3836], ["N", 0.8333, 0.1667, 0.3836], ["Ga", 0.0, 0.5, 0.3453], ["Ga", 0.1667, 0.8333, 0.3453], ["Ga", 0.0, 0.0, 0.3453], ["Ga", 0.1667, 0.3333, 0.3453], ["Ga", 0.3333, 0.6667, 0.3453], ["Ga", 0.3333, 0.1667, 0.3453], ["Ga", 0.5, 0.5, 0.3453], ["Ga", 0.6667, 0.8333, 0.3453], ["Ga", 0.5, 0.0, 0.3453], ["Ga", 0.6667, 0.3333, 0.3453], ["Ga", 0.8333, 0.6667, 0.3453], ["Ga", 0.8333, 0.1667, 0.3453], ["N", 0.1667, 0.6667, 0.3328], ["N", 0.3333, 1.0, 0.3328], ["N", 0.1667, 0.1667, 0.3328], ["N", 0.3333, 0.5, 0.3328], ["N", 0.5, 0.8333, 0.3328], ["N", 0.5, 0.3333, 0.3328], ["N", 0.6667, 0.6667, 0.3328], ["N", 0.8333, 1.0, 0.3328], ["N", 0.6667, 0.1667, 0.3328], ["N", 0.8333, 0.5, 0.3328], ["N", 0.0, 0.8333, 0.3328], ["N", 1.0, 0.3333, 0.3328], ["H", 0.3333, 1.0, 0.3129], ["H", 0.1667, 0.1667, 0.3129], ["H", 0.3333, 0.5, 0.3129], ["H", 0.5, 0.8333, 0.3129], ["H", 0.6667, 0.6667, 0.3129], ["H", 0.6667, 0.1667, 0.3129], ["H", 0.8333, 0.5, 0.3129], ["H", 0.0, 0.8333, 0.3129], ["H", 1.0, 0.3333, 0.3129], ["Ga", 0.9975, 0.501, 0.9994], ["Ga", 0.1603, 0.8282, 0.0013], ["Ga", 0.9956, 0.9994, 0.0002], ["Ga", 0.1575, 0.3252, 0.996], ["Ga", 0.3337, 0.6705, 0.9992], ["Ga", 0.3304, 0.1624, 0.001], ["Ga", 0.4948, 0.4905, 0.9983], ["Ga", 0.6633, 0.8328, 0.002], ["Ga", 0.5035, 0.0001, 0.0019], ["Ga", 0.6652, 0.3324, 0.0017], ["Ga", 0.8306, 0.6653, 0.0007], ["Ga", 0.8347, 0.1649, 0.0013], ["N", 0.1664, 0.6646, 0.0127], ["N", 0.3314, 0.9956, 0.0117], ["N", 0.1659, 0.1659, 0.0119], ["N", 0.3282, 0.4962, 0.009], ["N", 0.4975, 0.8317, 0.0146], ["N", 0.4962, 0.3287, 0.0139], ["N", 0.6605, 0.6607, 0.0112], ["N", 0.8296, 0.9969, 0.014], ["N", 0.6684, 0.1673, 0.013], ["N", 0.83, 0.4984, 0.0131], ["N", 0.9968, 0.8343, 0.0134], ["N", 0.0014, 0.3367, 0.012], ["Ga", 0.167, 0.666, 0.0507], ["Ga", 0.333, 0.9994, 0.0508], ["Ga", 0.1665, 0.1672, 0.0503], ["Ga", 0.3321, 0.499, 0.0492], ["Ga", 0.4994, 0.8326, 0.0517], ["Ga", 0.4996, 0.3331, 0.0513], ["Ga", 0.6657, 0.6653, 0.0504], ["Ga", 0.8331, 0.9996, 0.0514], ["Ga", 0.6675, 0.167, 0.0512], ["Ga", 0.8335, 0.4999, 0.051], ["Ga", 0.9996, 0.834, 0.0511], ["Ga", 0.0014, 0.3347, 0.0502], ["N", 0.0, 0.5, 0.0633], ["N", 0.1667, 0.8333, 0.0633], ["N", 0.0, 0.0, 0.0633], ["N", 0.1667, 0.3333, 0.0633], ["N", 0.3333, 0.6667, 0.0633], ["N", 0.3333, 0.1667, 0.0633], ["N", 0.5, 0.5, 0.0633], ["N", 0.6667, 0.8333, 0.0633], ["N", 0.5, 0.0, 0.0633], ["N", 0.6667, 0.3333, 0.0633], ["N", 0.8333, 0.6667, 0.0633], ["N", 0.8333, 0.1667, 0.0633], ["Ga", 0.0, 0.5, 0.1015], ["Ga", 0.1667, 0.8333, 0.1015], ["Ga", 0.0, 0.0, 0.1015], ["Ga", 0.1667, 0.3333, 0.1015], ["Ga", 0.3333, 0.6667, 0.1015], ["Ga", 0.3333, 0.1667, 0.1015], ["Ga", 0.5, 0.5, 0.1015], ["Ga", 0.6667, 0.8333, 0.1015], ["Ga", 0.5, 0.0, 0.1015], ["Ga", 0.6667, 0.3333, 0.1015], ["Ga", 0.8333, 0.6667, 0.1015], ["Ga", 0.8333, 0.1667, 0.1015], ["N", 0.1667, 0.6667, 0.114], ["N", 0.3333, 1.0, 0.114], ["N", 0.1667, 0.1667, 0.114], ["N", 0.3333, 0.5, 0.114], ["N", 0.5, 0.8333, 0.114], ["N", 0.5, 0.3333, 0.114], ["N", 0.6667, 0.6667, 0.114], ["N", 0.8333, 1.0, 0.114], ["N", 0.6667, 0.1667, 0.114], ["N", 0.8333, 0.5, 0.114], ["N", 0.0, 0.8333, 0.114], ["N", 1.0, 0.3333, 0.114], ["Ga", 0.1667, 0.6667, 0.1523], ["Ga", 0.3333, 1.0, 0.1523], ["Ga", 0.1667, 0.1667, 0.1523], ["Ga", 0.3333, 0.5, 0.1523], ["Ga", 0.5, 0.8333, 0.1523], ["Ga", 0.5, 0.3333, 0.1523], ["Ga", 0.6667, 0.6667, 0.1523], ["Ga", 0.8333, 1.0, 0.1523], ["Ga", 0.6667, 0.1667, 0.1523], ["Ga", 0.8333, 0.5, 0.1523], ["Ga", 0.0, 0.8333, 0.1523], ["Ga", 1.0, 0.3333, 0.1523], ["N", 0.0, 0.5, 0.1648], ["N", 0.1667, 0.8333, 0.1648], ["N", 0.0, 0.0, 0.1648], ["N", 0.1667, 0.3333, 0.1648], ["N", 0.3333, 0.6667, 0.1648], ["N", 0.3333, 0.1667, 0.1648], ["N", 0.5, 0.5, 0.1648], ["N", 0.6667, 0.8333, 0.1648], ["N", 0.5, 0.0, 0.1648], ["N", 0.6667, 0.3333, 0.1648], ["N", 0.8333, 0.6667, 0.1648], ["N", 0.8333, 0.1667, 0.1648], ["Ga", 0.0, 0.5, 0.203], ["Ga", 0.1667, 0.8333, 0.203], ["Ga", 0.0, 0.0, 0.203], ["Ga", 0.1667, 0.3333, 0.203], ["Ga", 0.3333, 0.6667, 0.203], ["Ga", 0.3333, 0.1667, 0.203], ["Ga", 0.5, 0.5, 0.203], ["Ga", 0.6667, 0.8333, 0.203], ["Ga", 0.5, 0.0, 0.203], ["Ga", 0.6667, 0.3333, 0.203], ["Ga", 0.8333, 0.6667, 0.203], ["Ga", 0.8333, 0.1667, 0.203], ["N", 0.1667, 0.6667, 0.2155], ["N", 0.3333, 1.0, 0.2155], ["N", 0.1667, 0.1667, 0.2155], ["N", 0.3333, 0.5, 0.2155], ["N", 0.5, 0.8333, 0.2155], ["N", 0.5, 0.3333, 0.2155], ["N", 0.6667, 0.6667, 0.2155], ["N", 0.8333, 1.0, 0.2155], ["N", 0.6667, 0.1667, 0.2155], ["N", 0.8333, 0.5, 0.2155], ["N", 0.0, 0.8333, 0.2155], ["N", 1.0, 0.3333, 0.2155], ["H", 0.3333, 1.0, 0.2355], ["H", 0.1667, 0.1667, 0.2355], ["H", 0.3333, 0.5, 0.2355], ["H", 0.5, 0.8333, 0.2355], ["H", 0.6667, 0.6667, 0.2355], ["H", 0.6667, 0.1667, 0.2355], ["H", 0.8333, 0.5, 0.2355], ["H", 0.0, 0.8333, 0.2355], ["H", 1.0, 0.3333, 0.2355], ["O", 0.0299, 0.7997, 0.826], ["O", 0.4745, 0.9659, 0.5824], ["O", 0.3699, 0.1706, 0.9634], ["O", 0.2504, 0.8941, 0.8457], ["Ca", 0.2663, 0.7395, 0.8155], ["B", 0.5317, 0.0015, 0.8991], ["B", 0.9918, 0.676, 0.9632], ["B", 0.4981, 0.3258, 0.5847], ["O", 0.7744, 0.3565, 0.9066], ["O", 0.2985, 0.3729, 0.6426], ["O", 0.3434, 0.535, 0.7267], ["B", 0.5515, 0.789, 0.9014], ["Ca", 0.3975, 0.5375, 0.6084], ["O", 0.0536, 0.0947, 0.7174], ["O", 0.1601, 0.202, 0.8513], ["Ca", 0.9261, 0.0838, 0.8411], ["Ca", 0.3095, 0.756, 0.7123], ["B", 0.1947, 0.9958, 0.774], ["O", 0.6484, 0.759, 0.9084], ["O", 0.7716, 0.6187, 0.7543], ["O", 0.8705, 0.6852, 0.965], ["O", 0.4727, 0.8567, 0.7475], ["O", 0.6998, 0.2351, 0.7974], ["Ca", 0.1732, 0.1774, 0.6122], ["O", 0.8585, 0.1699, 0.9661], ["Ca", 0.8226, 0.9696, 0.6036], ["O", 0.4885, 0.0802, 0.912], ["O", 0.1123, 0.2702, 0.9609], ["O", 0.5626, 0.064, 0.686], ["Ca", 0.239, 0.2167, 0.9309], ["B", 0.4947, 0.3032, 0.9632], ["O", 0.845, 0.8528, 0.8313], ["O", 0.4507, 0.7244, 0.8826], ["O", 0.535, 0.1941, 0.85], ["O", 0.943, 0.8086, 0.9098], ["O", 0.9683, 0.1554, 0.6326], ["Ca", 0.9872, 0.3488, 0.6061], ["O", 0.6601, 0.7872, 0.5833], ["O", 0.3674, 0.2066, 0.5846], ["Ca", 0.283, 0.1455, 0.7144], ["O", 0.3748, 0.716, 0.5874], ["O", 0.1017, 0.5725, 0.7861], ["B", 0.7598, 0.6957, 0.7735], ["O", 0.8568, 0.4185, 0.7343], ["O", 0.1363, 0.888, 0.7605], ["O", 0.5775, 0.609, 0.641], ["O", 0.3797, 0.3499, 0.7437], ["Ca", 0.3411, 0.0674, 0.8763], ["O", 0.1058, 0.216, 0.8971], ["O", 0.4793, 0.7475, 0.6893], ["O", 0.6272, 0.8302, 0.9661], ["O", 0.1895, 0.9792, 0.9112], ["Ca", 0.8132, 0.8385, 0.9395], ["O", 0.5461, 0.5288, 0.7151], ["Ca", 0.7769, 0.2162, 0.7022], ["O", 0.8811, 0.0255, 0.8836], ["B", 0.1992, 0.2304, 0.8759], ["O", 0.6158, 0.3121, 0.5835], ["O", 0.5287, 0.9837, 0.9654], ["O", 0.3314, 0.2692, 0.8858], ["O", 0.8794, 0.1411, 0.7344], ["O", 0.0199, 0.0073, 0.5853], ["B", 0.1758, 0.5053, 0.781], ["O", 0.0804, 0.62, 0.7238], ["Ca", 0.9874, 0.6509, 0.7607], ["O", 0.27, 0.3121, 0.688], ["Ca", 0.5975, 0.9193, 0.6638], ["B", 0.7551, 0.4369, 0.8921], ["B", 0.5128, 0.848, 0.9634], ["O", 0.6207, 0.306, 0.9656], ["B", 0.9645, 0.113, 0.9017], ["O", 0.6628, 0.7349, 0.7743], ["O", 0.5269, 0.8873, 0.6207], ["O", 0.81, 0.2428, 0.6379], ["B", 0.2517, 0.2703, 0.6621], ["Ca", 0.6384, 0.4138, 0.7349], ["O", 0.8024, 0.8377, 0.6436], ["Ca", 0.5246, 0.6308, 0.8088], ["Ca", 0.6098, 0.7588, 0.729], ["O", 0.7199, 0.1437, 0.84], ["O", 0.9242, 0.1085, 0.9276], ["O", 0.3362, 0.9754, 0.7058], ["Ca", 0.708, 0.1913, 0.9387], ["O", 0.3054, 0.5538, 0.7925], ["O", 0.8157, 0.9216, 0.7125], ["O", 0.511, 0.4566, 0.583], ["B", 0.474, 0.0763, 0.7028], ["B", 0.6928, 0.7206, 0.6411], ["O", 0.4723, 0.3905, 0.8117], ["O", 0.4793, 0.4188, 0.9639], ["Ca", 0.9708, 0.0084, 0.6739], ["B", 0.9121, 0.0472, 0.7228], ["B", 0.4203, 0.471, 0.7291], ["O", 0.8112, 0.1561, 0.5845], ["O", 0.0628, 0.8869, 0.8703], ["B", 0.4474, 0.902, 0.768], ["O", 0.5617, 0.6314, 0.8549], ["B", 0.0658, 0.8899, 0.8986], ["B", 0.1167, 0.8614, 0.8475], ["O", 0.4288, 0.7241, 0.8367], ["O", 0.5664, 0.0213, 0.8732], ["Ca", 0.6354, 0.1459, 0.6084], ["O", 0.1915, 0.1307, 0.6564], ["Ca", 0.508, 0.4056, 0.855], ["O", 0.9875, 0.5508, 0.9653], ["O", 0.9916, 0.5194, 0.585], ["B", 0.9814, 0.4854, 0.7186], ["O", 0.8624, 0.7267, 0.7938], ["O", 0.3765, 0.7394, 0.9646], ["O", 0.4173, 0.9407, 0.7891], ["B", 0.4797, 0.6925, 0.8577], ["B", 0.7677, 0.1942, 0.8141], ["Ca", 0.1299, 0.3338, 0.7218], ["O", 0.9713, 0.0207, 0.9655], ["B", 0.8706, 0.1699, 0.6474], ["B", 0.6069, 0.1257, 0.8542], ["O", 0.5261, 0.2, 0.7173], ["B", 0.462, 0.8524, 0.597], ["Ca", 0.4827, 0.19, 0.8058], ["O", 0.83, 0.0997, 0.6708], ["Ca", 0.2873, 0.3354, 0.7849], ["Ca", 0.429, 0.5378, 0.6787], ["Ca", 0.7895, 0.7659, 0.8747], ["O", 0.5432, 0.9019, 0.9137], ["Ca", 0.32, 0.9333, 0.9415], ["B", 0.9695, 0.1471, 0.9556], ["O", 0.1188, 0.3814, 0.7668], ["O", 0.2578, 0.1096, 0.7866], ["O", 0.9986, 0.4052, 0.7004], ["O", 0.8854, 0.1923, 0.8077], ["O", 0.1871, 0.3624, 0.5872], ["O", 0.7292, 0.5134, 0.8774], ["B", 0.9067, 0.7966, 0.8173], ["O", 0.1215, 0.8014, 0.9652], ["Ca", 0.8855, 0.2791, 0.7676]]}, "structure_after_r2scan": {"lattice_angstrom": [[9.567, 5.524, 0.0], [-9.567, 5.524, 0.0], [0.0, 0.0, 51.168]], "sites_fractional": [["Ga", 0.0015, 0.5017, 0.551], ["Ga", 0.1674, 0.8319, 0.5433], ["Ga", 0.0034, 0.0064, 0.5506], ["Ga", 0.1705, 0.3401, 0.5516], ["Ga", 0.3437, 0.6774, 0.5509], ["Ga", 0.3323, 0.1694, 0.5481], ["Ga", 0.5037, 0.4995, 0.5472], ["Ga", 0.6695, 0.8302, 0.5494], ["Ga", 0.5013, 0.9973, 0.5472], ["Ga", 0.6661, 0.3318, 0.5474], ["Ga", 0.8324, 0.665, 0.5435], ["Ga", 0.8332, 0.1662, 0.5492], ["N", 0.1729, 0.6683, 0.5365], ["N", 0.3328, 0.0019, 0.5361], ["N", 0.1691, 0.1723, 0.5364], ["N", 0.3387, 0.5077, 0.5374], ["N", 0.5051, 0.8346, 0.535], ["N", 0.4999, 0.3317, 0.5342], ["N", 0.6675, 0.6633, 0.5344], ["N", 0.8358, 0.0, 0.5361], ["N", 0.6656, 0.1664, 0.5356], ["N", 0.833, 0.4987, 0.5357], ["N", 0.0006, 0.8341, 0.5364], ["N", 0.0022, 0.3353, 0.5367], ["Ga", 0.1679, 0.6647, 0.4978], ["Ga", 0.3349, 0.0022, 0.4972], ["Ga", 0.1667, 0.1684, 0.4984], ["Ga", 0.3331, 0.5008, 0.4987], ["Ga", 0.5006, 0.8326, 0.4977], ["Ga", 0.5001, 0.3333, 0.497], ["Ga", 0.6654, 0.6665, 0.4968], ["Ga", 0.8334, 0.0003, 0.4984], ["Ga", 0.6674, 0.1666, 0.4977], ["Ga", 0.8334, 0.4984, 0.4974], ["Ga", 0.9998, 0.8351, 0.497], ["Ga", 0.0006, 0.333, 0.4988], ["N", 0.0, 0.5, 0.4851], ["N", 0.1667, 0.8333, 0.4851], ["N", 0.0, 0.0, 0.4851], ["N", 0.1667, 0.3333, 0.4851], ["N", 0.3333, 0.6667, 0.4851], ["N", 0.3333, 0.1667, 0.4851], ["N", 0.5, 0.5, 0.4851], ["N", 0.6667, 0.8333, 0.4851], ["N", 0.5, 0.0, 0.4851], ["N", 0.6667, 0.3333, 0.4851], ["N", 0.8333, 0.6667, 0.4851], ["N", 0.8333, 0.1667, 0.4851], ["Ga", 0.0, 0.5, 0.4468], ["Ga", 0.1667, 0.8333, 0.4468], ["Ga", 0.0, 0.0, 0.4468], ["Ga", 0.1667, 0.3333, 0.4468], ["Ga", 0.3333, 0.6667, 0.4468], ["Ga", 0.3333, 0.1667, 0.4468], ["Ga", 0.5, 0.5, 0.4468], ["Ga", 0.6667, 0.8333, 0.4468], ["Ga", 0.5, 0.0, 0.4468], ["Ga", 0.6667, 0.3333, 0.4468], ["Ga", 0.8333, 0.6667, 0.4468], ["Ga", 0.8333, 0.1667, 0.4468], ["N", 0.1667, 0.6667, 0.4343], ["N", 0.3333, 1.0, 0.4343], ["N", 0.1667, 0.1667, 0.4343], ["N", 0.3333, 0.5, 0.4343], ["N", 0.5, 0.8333, 0.4343], ["N", 0.5, 0.3333, 0.4343], ["N", 0.6667, 0.6667, 0.4343], ["N", 0.8333, 1.0, 0.4343], ["N", 0.6667, 0.1667, 0.4343], ["N", 0.8333, 0.5, 0.4343], ["N", 0.0, 0.8333, 0.4343], ["N", 1.0, 0.3333, 0.4343], ["Ga", 0.1667, 0.6667, 0.3961], ["Ga", 0.3333, 1.0, 0.3961], ["Ga", 0.1667, 0.1667, 0.3961], ["Ga", 0.3333, 0.5, 0.3961], ["Ga", 0.5, 0.8333, 0.3961], ["Ga", 0.5, 0.3333, 0.3961], ["Ga", 0.6667, 0.6667, 0.3961], ["Ga", 0.8333, 1.0, 0.3961], ["Ga", 0.6667, 0.1667, 0.3961], ["Ga", 0.8333, 0.5, 0.3961], ["Ga", 0.0, 0.8333, 0.3961], ["Ga", 1.0, 0.3333, 0.3961], ["N", 0.0, 0.5, 0.3836], ["N", 0.1667, 0.8333, 0.3836], ["N", 0.0, 0.0, 0.3836], ["N", 0.1667, 0.3333, 0.3836], ["N", 0.3333, 0.6667, 0.3836], ["N", 0.3333, 0.1667, 0.3836], ["N", 0.5, 0.5, 0.3836], ["N", 0.6667, 0.8333, 0.3836], ["N", 0.5, 0.0, 0.3836], ["N", 0.6667, 0.3333, 0.3836], ["N", 0.8333, 0.6667, 0.3836], ["N", 0.8333, 0.1667, 0.3836], ["Ga", 0.0, 0.5, 0.3453], ["Ga", 0.1667, 0.8333, 0.3453], ["Ga", 0.0, 0.0, 0.3453], ["Ga", 0.1667, 0.3333, 0.3453], ["Ga", 0.3333, 0.6667, 0.3453], ["Ga", 0.3333, 0.1667, 0.3453], ["Ga", 0.5, 0.5, 0.3453], ["Ga", 0.6667, 0.8333, 0.3453], ["Ga", 0.5, 0.0, 0.3453], ["Ga", 0.6667, 0.3333, 0.3453], ["Ga", 0.8333, 0.6667, 0.3453], ["Ga", 0.8333, 0.1667, 0.3453], ["N", 0.1667, 0.6667, 0.3328], ["N", 0.3333, 1.0, 0.3328], ["N", 0.1667, 0.1667, 0.3328], ["N", 0.3333, 0.5, 0.3328], ["N", 0.5, 0.8333, 0.3328], ["N", 0.5, 0.3333, 0.3328], ["N", 0.6667, 0.6667, 0.3328], ["N", 0.8333, 1.0, 0.3328], ["N", 0.6667, 0.1667, 0.3328], ["N", 0.8333, 0.5, 0.3328], ["N", 0.0, 0.8333, 0.3328], ["N", 1.0, 0.3333, 0.3328], ["H", 0.3333, 1.0, 0.3129], ["H", 0.1667, 0.1667, 0.3129], ["H", 0.3333, 0.5, 0.3129], ["H", 0.5, 0.8333, 0.3129], ["H", 0.6667, 0.6667, 0.3129], ["H", 0.6667, 0.1667, 0.3129], ["H", 0.8333, 0.5, 0.3129], ["H", 0.0, 0.8333, 0.3129], ["H", 1.0, 0.3333, 0.3129], ["Ga", 0.9984, 0.5029, 0.9992], ["Ga", 0.1618, 0.8315, 0.0006], ["Ga", 0.9957, 0.0011, 1.0], ["Ga", 0.156, 0.3257, 0.9964], ["Ga", 0.334, 0.6718, 0.9991], ["Ga", 0.3304, 0.1656, 0.0001], ["Ga", 0.4969, 0.4955, 0.9986], ["Ga", 0.6646, 0.8352, 0.0018], ["Ga", 0.5029, 0.0009, 0.0012], ["Ga", 0.6656, 0.3343, 0.0016], ["Ga", 0.8321, 0.6671, 0.0006], ["Ga", 0.8345, 0.1663, 0.0012], ["N", 0.1674, 0.6672, 0.0126], ["N", 0.3322, 0.9989, 0.0113], ["N", 0.1659, 0.1673, 0.012], ["N", 0.3284, 0.4973, 0.0091], ["N", 0.4979, 0.8332, 0.0144], ["N", 0.4968, 0.3319, 0.0136], ["N", 0.6626, 0.6638, 0.0114], ["N", 0.83, 0.9988, 0.0141], ["N", 0.6676, 0.1684, 0.0127], ["N", 0.8307, 0.4999, 0.0131], ["N", 0.9983, 0.8365, 0.0132], ["N", 0.0011, 0.3383, 0.0122], ["Ga", 0.167, 0.6664, 0.0505], ["Ga", 0.333, 0.9999, 0.0505], ["Ga", 0.1666, 0.1672, 0.0502], ["Ga", 0.3319, 0.4992, 0.0492], ["Ga", 0.4995, 0.833, 0.0515], ["Ga", 0.4994, 0.3332, 0.0511], ["Ga", 0.6661, 0.6658, 0.0504], ["Ga", 0.8331, 0.9999, 0.0514], ["Ga", 0.6672, 0.167, 0.0509], ["Ga", 0.8335, 0.5001, 0.0509], ["Ga", 0.9998, 0.8344, 0.0509], ["Ga", 0.0012, 0.335, 0.0502], ["N", 0.0, 0.5, 0.0633], ["N", 0.1667, 0.8333, 0.0633], ["N", 0.0, 0.0, 0.0633], ["N", 0.1667, 0.3333, 0.0633], ["N", 0.3333, 0.6667, 0.0633], ["N", 0.3333, 0.1667, 0.0633], ["N", 0.5, 0.5, 0.0633], ["N", 0.6667, 0.8333, 0.0633], ["N", 0.5, 0.0, 0.0633], ["N", 0.6667, 0.3333, 0.0633], ["N", 0.8333, 0.6667, 0.0633], ["N", 0.8333, 0.1667, 0.0633], ["Ga", 0.0, 0.5, 0.1015], ["Ga", 0.1667, 0.8333, 0.1015], ["Ga", 0.0, 0.0, 0.1015], ["Ga", 0.1667, 0.3333, 0.1015], ["Ga", 0.3333, 0.6667, 0.1015], ["Ga", 0.3333, 0.1667, 0.1015], ["Ga", 0.5, 0.5, 0.1015], ["Ga", 0.6667, 0.8333, 0.1015], ["Ga", 0.5, 0.0, 0.1015], ["Ga", 0.6667, 0.3333, 0.1015], ["Ga", 0.8333, 0.6667, 0.1015], ["Ga", 0.8333, 0.1667, 0.1015], ["N", 0.1667, 0.6667, 0.114], ["N", 0.3333, 1.0, 0.114], ["N", 0.1667, 0.1667, 0.114], ["N", 0.3333, 0.5, 0.114], ["N", 0.5, 0.8333, 0.114], ["N", 0.5, 0.3333, 0.114], ["N", 0.6667, 0.6667, 0.114], ["N", 0.8333, 1.0, 0.114], ["N", 0.6667, 0.1667, 0.114], ["N", 0.8333, 0.5, 0.114], ["N", 0.0, 0.8333, 0.114], ["N", 1.0, 0.3333, 0.114], ["Ga", 0.1667, 0.6667, 0.1523], ["Ga", 0.3333, 1.0, 0.1523], ["Ga", 0.1667, 0.1667, 0.1523], ["Ga", 0.3333, 0.5, 0.1523], ["Ga", 0.5, 0.8333, 0.1523], ["Ga", 0.5, 0.3333, 0.1523], ["Ga", 0.6667, 0.6667, 0.1523], ["Ga", 0.8333, 1.0, 0.1523], ["Ga", 0.6667, 0.1667, 0.1523], ["Ga", 0.8333, 0.5, 0.1523], ["Ga", 0.0, 0.8333, 0.1523], ["Ga", 1.0, 0.3333, 0.1523], ["N", 0.0, 0.5, 0.1648], ["N", 0.1667, 0.8333, 0.1648], ["N", 0.0, 0.0, 0.1648], ["N", 0.1667, 0.3333, 0.1648], ["N", 0.3333, 0.6667, 0.1648], ["N", 0.3333, 0.1667, 0.1648], ["N", 0.5, 0.5, 0.1648], ["N", 0.6667, 0.8333, 0.1648], ["N", 0.5, 0.0, 0.1648], ["N", 0.6667, 0.3333, 0.1648], ["N", 0.8333, 0.6667, 0.1648], ["N", 0.8333, 0.1667, 0.1648], ["Ga", 0.0, 0.5, 0.203], ["Ga", 0.1667, 0.8333, 0.203], ["Ga", 0.0, 0.0, 0.203], ["Ga", 0.1667, 0.3333, 0.203], ["Ga", 0.3333, 0.6667, 0.203], ["Ga", 0.3333, 0.1667, 0.203], ["Ga", 0.5, 0.5, 0.203], ["Ga", 0.6667, 0.8333, 0.203], ["Ga", 0.5, 0.0, 0.203], ["Ga", 0.6667, 0.3333, 0.203], ["Ga", 0.8333, 0.6667, 0.203], ["Ga", 0.8333, 0.1667, 0.203], ["N", 0.1667, 0.6667, 0.2155], ["N", 0.3333, 1.0, 0.2155], ["N", 0.1667, 0.1667, 0.2155], ["N", 0.3333, 0.5, 0.2155], ["N", 0.5, 0.8333, 0.2155], ["N", 0.5, 0.3333, 0.2155], ["N", 0.6667, 0.6667, 0.2155], ["N", 0.8333, 1.0, 0.2155], ["N", 0.6667, 0.1667, 0.2155], ["N", 0.8333, 0.5, 0.2155], ["N", 0.0, 0.8333, 0.2155], ["N", 1.0, 0.3333, 0.2155], ["H", 0.3333, 1.0, 0.2355], ["H", 0.1667, 0.1667, 0.2355], ["H", 0.3333, 0.5, 0.2355], ["H", 0.5, 0.8333, 0.2355], ["H", 0.6667, 0.6667, 0.2355], ["H", 0.6667, 0.1667, 0.2355], ["H", 0.8333, 0.5, 0.2355], ["H", 0.0, 0.8333, 0.2355], ["H", 1.0, 0.3333, 0.2355], ["O", 0.0175, 0.7751, 0.8233], ["O", 0.4789, 0.9686, 0.5825], ["O", 0.3696, 0.1891, 0.9631], ["O", 0.2334, 0.8679, 0.8448], ["Ca", 0.2804, 0.7381, 0.8138], ["B", 0.5303, 0.9949, 0.8995], ["B", 0.9932, 0.6774, 0.963], ["B", 0.4989, 0.3267, 0.5845], ["O", 0.7867, 0.3542, 0.9072], ["O", 0.3024, 0.3802, 0.6417], ["O", 0.3578, 0.5468, 0.7255], ["B", 0.5386, 0.7756, 0.9024], ["Ca", 0.4014, 0.5396, 0.6084], ["O", 0.073, 0.1069, 0.7183], ["O", 0.1743, 0.1438, 0.8576], ["Ca", 0.9405, 0.0631, 0.8422], ["Ca", 0.3274, 0.7741, 0.7145], ["B", 0.2413, 0.995, 0.775], ["O", 0.643, 0.7559, 0.9091], ["O", 0.7946, 0.65, 0.7492], ["O", 0.8724, 0.6871, 0.9652], ["O", 0.5019, 0.877, 0.7478], ["O", 0.7352, 0.2472, 0.8001], ["Ca", 0.1762, 0.1809, 0.6125], ["O", 0.858, 0.1732, 0.9661], ["Ca", 0.8239, 0.974, 0.6042], ["O", 0.4919, 0.0789, 0.9115], ["O", 0.1131, 0.2759, 0.9611], ["O", 0.5781, 0.0784, 0.6859], ["Ca", 0.2855, 0.3066, 0.9326], ["B", 0.4987, 0.3141, 0.9633], ["O", 0.8313, 0.8265, 0.8309], ["O", 0.4367, 0.7039, 0.8841], ["O", 0.5394, 0.1763, 0.8497], ["O", 0.9367, 0.7876, 0.9109], ["O", 0.9746, 0.1608, 0.6322], ["Ca", 0.9901, 0.3527, 0.6065], ["O", 0.6696, 0.7903, 0.5828], ["O", 0.368, 0.2078, 0.5843], ["Ca", 0.3059, 0.1676, 0.7143], ["O", 0.3816, 0.7191, 0.5872], ["O", 0.11, 0.5591, 0.7863], ["B", 0.7611, 0.6965, 0.7709], ["O", 0.8756, 0.432, 0.7363], ["O", 0.1781, 0.8687, 0.7692], ["O", 0.5813, 0.6154, 0.6408], ["O", 0.4092, 0.3702, 0.7417], ["Ca", 0.3318, 0.0496, 0.8735], ["O", 0.1179, 0.2084, 0.9], ["O", 0.4932, 0.767, 0.6896], ["O", 0.6303, 0.832, 0.9659], ["O", 0.1872, 0.9037, 0.9045], ["Ca", 0.8182, 0.8418, 0.9385], ["O", 0.5612, 0.546, 0.7117], ["Ca", 0.791, 0.2285, 0.7042], ["O", 0.897, 0.016, 0.885], ["B", 0.2117, 0.2074, 0.8808], ["O", 0.6166, 0.3128, 0.5832], ["O", 0.5253, 0.9795, 0.9652], ["O", 0.347, 0.2696, 0.8902], ["O", 0.9014, 0.1581, 0.7354], ["O", 0.0211, 0.0113, 0.5852], ["B", 0.1955, 0.5038, 0.7815], ["O", 0.096, 0.6355, 0.725], ["Ca", 0.9945, 0.6492, 0.7627], ["O", 0.2801, 0.3252, 0.6873], ["Ca", 0.6147, 0.9358, 0.6642], ["B", 0.7585, 0.4289, 0.893], ["B", 0.5139, 0.8458, 0.9632], ["O", 0.6215, 0.3116, 0.9655], ["B", 0.974, 0.1076, 0.9032], ["O", 0.6606, 0.7303, 0.7728], ["O", 0.5382, 0.8915, 0.6202], ["O", 0.8105, 0.2393, 0.6375], ["B", 0.2605, 0.2803, 0.6617], ["Ca", 0.6612, 0.438, 0.7315], ["O", 0.7989, 0.8496, 0.6453], ["Ca", 0.5473, 0.6391, 0.8108], ["Ca", 0.63, 0.772, 0.7281], ["O", 0.7328, 0.1343, 0.8414], ["O", 0.9226, 0.1128, 0.9277], ["O", 0.3573, 0.9948, 0.7082], ["Ca", 0.7035, 0.1884, 0.9385], ["O", 0.3267, 0.5614, 0.7925], ["O", 0.8339, 0.9397, 0.7129], ["O", 0.5121, 0.4576, 0.5827], ["B", 0.4944, 0.0941, 0.7033], ["B", 0.6932, 0.7297, 0.6424], ["O", 0.4908, 0.3936, 0.8125], ["O", 0.4894, 0.4351, 0.9633], ["Ca", 0.9831, 0.018, 0.6752], ["B", 0.9321, 0.063, 0.7237], ["B", 0.4401, 0.4879, 0.7269], ["O", 0.813, 0.1598, 0.5843], ["O", 0.0214, 0.8073, 0.8688], ["B", 0.4832, 0.9172, 0.7696], ["O", 0.554, 0.615, 0.8571], ["B", 0.0522, 0.8334, 0.8963], ["B", 0.0961, 0.82, 0.8461], ["O", 0.437, 0.7224, 0.8378], ["O", 0.5781, 0.012, 0.8744], ["Ca", 0.6362, 0.1489, 0.6089], ["O", 0.2019, 0.1405, 0.6563], ["Ca", 0.5099, 0.3941, 0.8559], ["O", 0.9894, 0.552, 0.9651], ["O", 0.9929, 0.5219, 0.5847], ["B", 0.9978, 0.5005, 0.7198], ["O", 0.8432, 0.6996, 0.7931], ["O", 0.3783, 0.7338, 0.9641], ["O", 0.4574, 0.953, 0.7915], ["B", 0.4743, 0.6792, 0.8592], ["B", 0.7934, 0.1947, 0.8167], ["Ca", 0.1436, 0.3459, 0.7219], ["O", 0.9689, 0.0232, 0.9656], ["B", 0.8807, 0.1774, 0.6478], ["B", 0.6161, 0.1136, 0.8548], ["O", 0.552, 0.2224, 0.7163], ["B", 0.4694, 0.8557, 0.597], ["Ca", 0.5199, 0.206, 0.8053], ["O", 0.8512, 0.119, 0.6721], ["Ca", 0.3224, 0.3483, 0.7826], ["Ca", 0.4292, 0.5539, 0.6781], ["Ca", 0.7809, 0.7451, 0.8758], ["O", 0.5223, 0.8847, 0.9145], ["Ca", 0.3153, 0.8992, 0.9371], ["B", 0.9686, 0.1489, 0.9554], ["O", 0.1456, 0.3806, 0.7672], ["O", 0.3068, 0.1243, 0.7805], ["O", 0.0118, 0.4205, 0.7011], ["O", 0.911, 0.1906, 0.8109], ["O", 0.1885, 0.3651, 0.5868], ["O", 0.7243, 0.4995, 0.8784], ["B", 0.8925, 0.77, 0.8165], ["O", 0.124, 0.8022, 0.9648], ["Ca", 0.9147, 0.2927, 0.7707]]}, "definitions": "The barrier for holes is the channel's valence edge less the insulator's, and that for electrons is the insulator's conduction edge less the channel's. By our own rule, the glass's valence edge passes over one filled level for every 20 anions, which in oxides usually puts it 0.2 to 0.7 eV under the highest, and with nitrogen can put it further. Its conduction edge passes over up to as many empty levels that are spread over fewer than ten atoms.", "run_times": ["r²SCAN and HSE06 on the channel's crystal (4 atoms): 11 s on 16 vCPUs (Intel Xeon).", "melt, quench and vibrations of the glass with PET-MAD, 6 runs (126 atoms): 2,785 to 2,914 s each on 4 vCPUs (AMD EPYC).", "r²SCAN relaxation of the glass in the DFT code, 6 runs (126 atoms): 351 to 1,269 s each on 16 vCPUs (AMD EPYC).", "levels of the glass in the DFT code, once with HSE06 and twice with dielectric-dependent PBE0, 6 runs (126 atoms): 346 to 601 s each on 16 vCPUs (AMD EPYC, Intel Xeon).", "melt and quench of the insulator on the channel with PET-MAD, 10 runs (303 atoms): 808 to 1,700 s each on 16 vCPUs (AMD EPYC, Intel Xeon).", "r²SCAN relaxation of the stack in the DFT code, 10 runs (393 atoms): 502 to 1,156 s each on 16 vCPUs (AMD EPYC, Intel Xeon)."]}